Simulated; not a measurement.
{"formula": "CuSi2P3", "space_group": "Cc", "property": "Bader charges", "method": {"name": "r²SCAN, with Bader's analysis of the density", "program": "our DFT code", "known_error": "In our tests on over 100 crystals, our DFT code's and VASP's mean charges of an element differed by 0.01 e in the median, and by about 0.3 e at most, in perchlorates, where our DFT code's match a calculation with all the electrons."}, "notes": ["Sites are numbered by element in the order of the structure's list, and are given only where an element's atoms differ by 0.05 e or more.", "A Bader charge is not an oxidation state: in a salt it's usually smaller, and in an alloy it also counts how the atoms share the space.", "Our own script averages the atoms' charges, and gives any maximum of the density on a bond between two like atoms of a non-metal or metalloid to those atoms."], "structure": {"cell": {"a": 6.383, "b": 11.104, "c": 6.389, "beta": 109.06}, "sites": [["Cu", "4a", 0, 0.0859, 0], ["Si", "4a", 0.0054, 0.249, 0.4969], ["Si", "4a", 0.4834, 0.0824, 0.4958], ["P", "4a", 0.1176, 0.0832, 0.3728], ["P", "4a", 0.1245, 0.2527, 0.8769], ["P", "4a", 0.1267, 0.4183, 0.3739]], "relaxed_in": "r²SCAN", "starting_structure": "a calculated one from the Alexandria database"}, "values": {"mean_charges_e": {"Cu": 0.27, "Si": 2.06, "P": -1.46}, "charges_of_unlike_sites_e": {"P1": -1.37, "P2": -1.5, "P3": -1.52}, "mean_basin_volumes_Å3": {"Cu": 13.9, "Si": 9.0, "P": 25.0}}, "ground_state": {"method": "r²SCAN", "program": "our DFT code", "energy_above_hull_meV_per_atom": 0, "magnetic_order": "none"}, "notes_on_the_results": {"notes": ["The remaining notes are on the crystal's structure and ground state.", "At its size, the gap in r²SCAN is typically 20 to 40% too narrow, by our tests, and can be under half the real one."]}, "run_times": {"this_property": ["Our DFT code, r²SCAN single point with Bader charges (12 atoms, 192 k-points): 37 s on 4 vCPUs (AMD EPYC)."]}}